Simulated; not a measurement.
{"formula": "TiRhPdSn", "space_group": "I-4m2", "property": "plasma frequency and Fermi velocity", "method": {"name": "r²SCAN", "program": "The DFT code and BoltzTraP2 26.3.1", "known_error": "In our tests on 28 metals, its plasma frequencies missed the measured ones by 13% in the median and were mostly too high, most of all in the magnets Fe and FeSn, at 1.7 and 2.6 times the measured."}, "notes": ["BoltzTraP2 interpolated the bands from 301 irreducible k-points. The sums over the Fermi surface are at 300 K, without spin–orbit coupling. The plasma frequency is Drude's, unscreened. All electrons are taken to have one mean free path λ, which isn't calculated. Correlations that make electrons heavier are left out.", "These are the figures of the magnetic order that is given, and can change much with that order.", "The remaining notes are on the crystal's structure and ground state.", "r²SCAN can give a metal moments that are too large, or that the real one lacks, and can choose the wrong order."], "structure": {"cell": {"a": 4.141, "c": 7.454}, "sites": [["Ti", "2a", 0, 0, 0], ["Rh", "2c", 0, 0.5, 0.25], ["Pd", "2d", 0, 0.5, 0.75], ["Sn", "2b", 0, 0, 0.5]], "relaxed_in": "r²SCAN", "starting_structure": "a calculated one from the Alexandria database"}, "values": {"plasma_frequency_eV": 1.8, "rms_fermi_velocity_1e5_m_per_s": 2.79, "resistivity_times_mean_free_path_1e-16_ohm_m2": 45.5, "lowest_plasma_frequency_eV": 1.49, "highest_plasma_frequency_eV": 1.94, "resistivity_times_mean_free_path_along_best_axis_1e-16_ohm_m2": 38.3, "resistivity_times_mean_free_path_along_worst_axis_1e-16_ohm_m2": 73.1, "spin_polarisation_of_current_percent": 5}, "ground_state": {"method": "r²SCAN", "program": "dft", "energy_above_hull_meV_per_atom": 46, "magnetic_order": "ferromagnetic"}, "notes_on_the_results": {"notes": ["The plasma frequency is 1.94 eV in the ab plane and 1.49 along c, with a root mean square of 1.80.", "The resistivity times λ is 38.3 × 10⁻¹⁶ Ω m² in the ab plane and 73.1 along c, with a harmonic mean of 45.5.", "The mean plasma frequency is 1.31 eV for the majority spin and 1.24 eV for the minority spin, which add in squares. In these sums the two spins have 0.18 and 0.08 states per eV and atom, with root-mean-square velocities of 2.42 and 3.51 × 10⁵ m/s. With one relaxation time, the current's spin polarisation is 5%, in favour of the majority spin."]}, "run_times": {"this_property": ["r²SCAN single point with band energies, 3 runs (4 atoms, 3,456 k-points, spin-polarised): from 14 s (bands at 114 k-points) to 17 s (bands at 320 k-points) on 16 vCPUs (AMD EPYC), summing to 46 s.", "BoltzTraP2, band interpolation and Boltzmann transport, 2 runs (4 atoms): 6 s (9 bands, 301 irreducible k-points) and 7 s (11 bands, 114 irreducible k-points) on 4 vCPUs (AMD EPYC).", "Together these used 13 vCPU-minutes."]}}